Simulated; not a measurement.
{"step": "NH3* → NH2* + H*", "covered_by": "CH3*, 7 in the cell, or 6.9 a nm²", "face": "Ru(0001)", "about": "Part of a network of reactions for the thermal atomic layer deposition of Ru on itself. The slab was cut from the crystal at rev-vdW-DF2's lattice (a = 2.711, c = 4.276 Å), and is 6.4 Å thick, with its lowest 50% of atoms held. In rev-vdW-DF2's tests of this slab with Cl, CO and an adatom, a finer k-mesh than the energies' moved an energy of adsorption by up to 0.01 eV (0.5%), a wider cell (where the site was the same) by 0.01 eV (0.6%), and more held layers by 0.07 eV (3.3%), where the percentages are of those energies' mean size.", "method": "Plane-wave PAW DFT in our DFT code. rev-vdW-DF2 made the structures and vibrations, from starts that learned potentials proposed, and r²SCAN+rVV10, optB88-vdW and RPBE are single points on those structures. optB88-vdW is close kin to rev-vdW-DF2, so their agreement shows little. RPBE has no dispersion, so it binds large fragments too weakly, to the slab and to each other. A star marks what is adsorbed. Energies are electronic, with no zero-point energy unless they say so. PET-MAD ran with D3 dispersion. The slab is Ru64, with its lowest 32 atoms held, in a cell of 1.02 nm² by 22.5 Å, with a dipole correction. Its k-mesh is 2×2 shifted for structures and 3×3 shifted for energies, which are extrapolated from a Gaussian smearing of 0.2 eV. Each energy had a search for lower electronic states. rev-vdW-DF2's also tested for a magnet, and the other methods have spin only where it found one. In a bond or a structure the slab's atoms are marked (s) and the layer's (l), and z is from the slab's highest atom under the layer alone. Atoms count as bonded within 1.22 times the sum of their covalent radii plus 0.1 Å, and hollows of different stacking aren't told apart. Wavenumbers are with the slab held still, so by the reduced mass the stretch of a bond to one of its atoms is too low, by up to about half where that atom is much the lighter. The layer is held still too, so the stretch of a heavy atom's bond to one of its light atoms can be several times too low. The layer's copies are spectators, and whatever the equation names is added to them. Every structure has that same count, which stay whole on the slab but are arranged anew, and its energy is taken against the layer alone, as its own search arranged it, which needn't be the lowest way. What is added can squeeze the spectators into the rest of a small cell, which can cost more than on a wide face at this coverage. Only a metal atom that is added, bare or in a complex, may bond to spectators, and not if one of its ligands is their like. Any other bond to one counts as another species, and so as another step. Whether such a layer would form, or last at a process's temperature, isn't tested here. Each reactant and product is at its lowest found, in a cell of its own with the whole layer.", "the_layer_alone_in_rev-vdW-DF2": {"copies_by_their_bonds": {"C to 3 Ru": 4, "C to 1 Ru": 2, "C to 2 Ru": 1}}, "search": "The learned potential PET-MAD began 18 scans and 40 guesses with the bonds half made, tried tops in 64 further arrangements of the spectators, and refined the lowest. DFT tried 3 of its lowest paths, and a lower one may exist. Moves between sites, of the spectators too, are taken to be faster than the step.", "known_errors": ["Against 15 barriers of small molecules on Ru, Rh, Ir and NiAl, derived from measurements (three are those of functionals that match molecular beams, one of them RPBE), the mean absolute error was 0.41 eV (46% of the mean size) in rev-vdW-DF2, 0.50 (55%) in r²SCAN+rVV10, 0.35 (39%) in optB88-vdW and 0.16 (18%) in RPBE. On average rev-vdW-DF2 put the 7 from the gas 0.56 eV (77%) too low, the 5 splittings on the surface 0.29 eV (31%) too low and the 3 recombinations 0.28 eV (22%) too high. In rev-vdW-DF2, 29 differences between them of over 0.2 eV (0.87 on average) were 58% off, and 86% had the right sign. So rev-vdW-DF2 missed our pass mark (0.2 eV and 25%, with differences under 50% off and 85% right in sign). RPBE met it. Trends between faces are barely tested. No measured case had a halogen, a precursor or a large ligand, or was on Mo or a silicide.", "That check is of clean faces. Among spectators only two values were checked, water's binding among O on Ru and CO's barrier to burning among O on Rh (with 0.44 of a layer, against the measured 0.5), and the mean absolute error was 0.18 eV (20% of the mean size) in rev-vdW-DF2, 0.33 (37%) in r²SCAN+rVV10, 0.18 (21%) in optB88-vdW and 0.27 (30%) in RPBE. These are too few for a pass.", "A lower arrangement may exist. A fragment that is no step's reactant has seldom had such a start.", "Of 161 random states and tops on covered faces, a search twice as long from another seed found one lower by over 0.1 eV for 29 (18%), by 1.12 eV at most, and only a higher one for 25. It found one for 1 of the 2 that had none.", "In 14 random cases with no spin in the narrower cells, VASP's r²SCAN+rVV10 gave the saddles' heights over their two ends within 0.008 eV of this program's on average (1.0% of their mean size), and 0.04 eV at worst."], "outcome": "The top is a saddle that was converged on DFT's forces, with a negative curvature along its mode. DFT relaxations from its two sides gave the structures before and after it. Those could stop at 0.05 eV/Å, so either may be a shelf and no true minimum.", "top_above_the_reactants_eV": {"covered": {"rev-vdW-DF2": 1.16, "r²SCAN+rVV10": 1.23, "optB88-vdW": 1.21, "RPBE": 1.24, "range": "0.08 eV, 7% of their mean size (0.07 eV without RPBE)"}, "clean": {"rev-vdW-DF2": 1.21, "r²SCAN+rVV10": 1.24, "optB88-vdW": 1.27, "RPBE": 1.36}}, "top_above_the_free_molecule_eV": {"covered": {"rev-vdW-DF2": 0.35, "r²SCAN+rVV10": 0.31, "optB88-vdW": 0.35, "RPBE": 1.1, "range": "0.79 eV, 150% of their mean size (0.04 eV without RPBE)", "signs": "agree"}, "clean": {"rev-vdW-DF2": 0.03, "r²SCAN+rVV10": -0.06, "optB88-vdW": 0.1, "RPBE": 0.72}}, "top_above_the_products_eV": {"covered": {"rev-vdW-DF2": 0.95, "r²SCAN+rVV10": 1.06, "optB88-vdW": 0.94, "RPBE": 0.86, "range": "0.20 eV, 21% of their mean size (0.12 eV without RPBE)"}, "clean": {"rev-vdW-DF2": 1.39, "r²SCAN+rVV10": 1.48, "optB88-vdW": 1.39, "RPBE": 1.38}}, "reaction_energy_eV": {"covered": {"rev-vdW-DF2": 0.21, "r²SCAN+rVV10": 0.17, "optB88-vdW": 0.27, "RPBE": 0.38, "range": "0.21 eV, 82% of their mean size (0.10 eV without RPBE)", "signs": "agree"}, "clean": {"rev-vdW-DF2": -0.18, "r²SCAN+rVV10": -0.24, "optB88-vdW": -0.12, "RPBE": -0.01}}, "rise_of_the_top_from_the_clean_face_eV": {"rev-vdW-DF2": 0.33, "r²SCAN+rVV10": 0.38, "optB88-vdW": 0.25, "RPBE": 0.38, "range": "0.13 eV, 39% of their mean size (0.13 eV without RPBE)", "signs": "agree"}, "rates": {"about": "By transition-state theory, at kT/h over the highest in free energy of the top and the two sides, with no tunnelling, diffusion or count of equivalent paths. Where two fragments meet, a constant is per site, and is to be multiplied by both coverages. The adsorbate's atoms vibrate harmonically on a rigid slab, with imaginary modes and those under 50 cm⁻¹ raised to that, which understates the entropy of what is loosely bound. They leave out the layer's own vibrations and the entropy of its arrangements.", "°C": [200, 300, 400], "forward": {"rev-vdW-DF2_zero_point_change_to_the_top_eV": -0.27, "rev-vdW-DF2_prefactor_over_the_top_at_300_°C_per_s": "9.4e+12", "log10_rate_constant_per_s": {"rev-vdW-DF2": [3.5, 5.2, 6.5], "r²SCAN+rVV10": [2.7, 4.6, 5.9], "optB88-vdW": [2.9, 4.7, 6.1], "RPBE": [2.6, 4.5, 5.8], "range": [0.9, 0.7, 0.7], "range_without_RPBE": [0.8, 0.6, 0.6]}}, "backward": {"rev-vdW-DF2_zero_point_change_to_the_top_eV": -0.13, "rev-vdW-DF2_prefactor_over_the_top_at_300_°C_per_s": "6.2e+13", "log10_rate_constant_per_s": {"rev-vdW-DF2": [4.9, 6.6, 7.8], "r²SCAN+rVV10": [3.7, 5.6, 6.9], "optB88-vdW": [5.0, 6.6, 7.8], "RPBE": [5.8, 7.4, 8.4], "range": [2.1, 1.8, 1.5], "range_without_RPBE": [1.3, 1.0, 0.9]}}, "from_the_gas": {"about": "Of an ideal gas that is trapped at every collision, and then either leaves or takes this step, on 15 sites a nm². It assumes a free way to where the path begins, which may be a ready hole in the layer, so the real chance may be orders of magnitude lower.", "collisions_per_site_and_s_at_10_Pa": [20000.0, 18000.0, 16000.0], "log10_chance_per_collision_if_the_way_in_is_free": {"rev-vdW-DF2": [-4.9, -4.4, -4.0], "r²SCAN+rVV10": [-4.5, -4.1, -3.7], "optB88-vdW": [-4.9, -4.4, -4.0], "RPBE": [-12.9, -11.0, -9.6], "range": [8.4, 6.9, 5.9], "range_without_RPBE": [0.4, 0.3, 0.3]}}}, "in_rev-vdW-DF2": {"apart": {"NH3*": "N to 1 Ru", "H*": "H to 3 Ru", "NH2*": "N to 2 Ru"}, "along_the_path": {"before": {"eV_against_the_top_on_the_structures_mesh": -1.13, "parting_N1–H4_Å": 1.02, "bonded": "N to 1 Ru"}, "top": {"eV_against_the_top_on_the_structures_mesh": 0.0, "parting_N1–H4_Å": 1.56, "bonded": "N to 1 Ru; H to 3 Ru"}, "after": {"eV_against_the_top_on_the_structures_mesh": -0.41, "parting_N1–H4_Å": 2.38, "bonded": "N to 1 Ru; H to 3 Ru"}}, "at_the_top": {"bonds_to_the_slab_Å": {"N1–Ru(s)": [2.08], "H4–Ru(s)": [1.97, 2.0, 2.0]}, "own_bonds_Å": {"N1–H2": 1.02, "N1–H3": 1.02}, "bader_charge_e": -0.31, "bader_charges_e": {"N1": -1.03, "H2": 0.35, "H3": 0.35, "H4": 0.03}, "work_function_eV": {"the_layer_alone": 4.08, "with_it": 4.08}, "wavenumbers_cm-1": "1134i 148 201 281 289 451 587 686 948 1468 3388 3499", "to_the_nearest_spectators_Å": ["H2–H(l) 2.15", "H3–H(l) 2.15", "H4–H(l) 2.36"], "structure_Å": "N1 0.00 0.00 2.05; H2 0.38 0.75 2.62; H3 -0.46 -0.71 2.62; H4 -1.11 0.64 1.16; Ru(s) 0.26 -0.15 -0.02; Ru(s) -1.11 2.24 -0.04; Ru(s) -2.49 -0.16 -0.04; H(l) 2.08 1.95 2.05; H(l) -0.65 -2.77 2.05; H(l) -2.96 -0.45 2.16"}}, "run_times": ["a search for a fragment's layers with the learned potential PET-MAD (120 atoms): 2,572 s on 16 vCPUs (AMD EPYC).", "anneals by molecular dynamics, and relaxations with a learned potential, and not DFT (92 atoms): 92 s on one shared H100.", "relaxations with a learned potential, and not DFT (92 atoms): 1 s on one shared H100.", "rev-vdW-DF2 relaxation of a slab in our DFT code, 4 runs (92 atoms): 46 to 108 s each on 16 vCPUs (AMD EPYC).", "rev-vdW-DF2 single point on a slab in our DFT code, with a search for lower electronic states, 3 runs (92 to 96 atoms): 49 to 570 s each on 16 vCPUs (AMD EPYC, Intel Xeon).", "a search for a fragment's poses with the learned potential PET-MAD (68 atoms): 71 s on 16 vCPUs (AMD EPYC).", "a search for a step's saddles with the learned potential PET-MAD, 2 runs (68 to 96 atoms): 505 to 1,242 s each on 16 vCPUs (AMD EPYC, Intel Xeon).", "a search for a fragment's poses among spectators with the learned potential PET-MAD (96 atoms): 302 s on 16 vCPUs (Intel Xeon).", "rev-vdW-DF2 search for a saddle and its ends in our DFT code, with the learned potential PET-MAD choosing the steps (96 atoms): 1,122 s on 16 vCPUs (Intel Xeon).", "r²SCAN+rVV10 single point on a slab in our DFT code, with a search for lower electronic states, 2 runs (92 to 96 atoms): 120 to 177 s each on 16 vCPUs (AMD EPYC).", "optB88-vdW single point on a slab in our DFT code, with a search for lower electronic states, 2 runs (92 to 96 atoms): 42 to 87 s each on 16 vCPUs (AMD EPYC, Intel Xeon).", "RPBE single point on a slab in our DFT code, with a search for lower electronic states, 2 runs (92 to 96 atoms): 34 s each on 16 vCPUs (AMD EPYC).", "rev-vdW-DF2 force constants of an adsorbate by finite differences in our DFT code (96 atoms): 327 s on 16 vCPUs (AMD EPYC)."]}